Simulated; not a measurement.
{"formula": "Ti2AlC", "space_group": "P6_3/mmc", "property": "cell", "units": {"volume": "Å³ per atom", "a": "Å", "c": "Å"}, "notes": ["A calculated cell leaves out zero-point and thermal expansion, unless its method names them.", "The starting structure is a calculated one from the Materials Project, with 8 atoms in the primitive cell.", "Each ground state has the lowest of a few collinear magnetic orders, which needn't be the real crystal's.", "A method without structure_from relaxed the crystal itself. Its time sums all of its runs on this crystal, with any search of magnetic orders. A method with structure_from starts from that ground state, whose runs its time leaves out, and so does one with relaxed_again_from, which then relaxes the crystal by its own method. Runs on elements and free atoms, which many crystals share, are mostly left out too. Machines differ, so like runs' times can differ severalfold. K-points are counted before symmetry."], "calculated": {"the local density approximation": [{"method": "LDA", "program": "our DFT code", "values": {"volume": 13.29, "a": 3.015, "c": 13.511}, "magnetic_order": "none", "vCPU_hours": 0.052, "longest_run": "Our DFT code, LDA relaxation (8 atoms, 432 k-points, 4 steps): 12 s on 4 vCPUs (Intel Xeon)"}], "GGAs": [{"method": "AM05", "program": "VASP 6.6.1", "values": {"volume": 13.59, "a": 3.032, "c": 13.651}, "magnetic_order": "none"}, {"method": "BLYP", "program": "our DFT code", "values": {"volume": 14.45, "a": 3.109, "c": 13.815}, "magnetic_order": "none", "vCPU_hours": 0.069, "longest_run": "Our DFT code, BLYP relaxation (8 atoms, 432 k-points, 6 steps): 24 s on 4 vCPUs (Intel Xeon)"}, {"method": "PBE", "program": "our DFT code", "values": {"volume": 13.99, "a": 3.066, "c": 13.746}, "magnetic_order": "none", "vCPU_hours": 0.049, "longest_run": "Our DFT code, PBE relaxation (8 atoms, 432 k-points, 4 steps): 11 s on 4 vCPUs (Intel Xeon)"}, {"method": "PBEsol", "program": "our DFT code", "values": {"volume": 13.62, "a": 3.038, "c": 13.636}, "magnetic_order": "none", "vCPU_hours": 0.061, "longest_run": "Our DFT code, PBEsol relaxation (8 atoms, 432 k-points, 6 steps): 16 s on 4 vCPUs (Intel Xeon)"}, {"method": "revPBE", "program": "our DFT code", "values": {"volume": 14.2, "a": 3.081, "c": 13.82}, "magnetic_order": "none", "vCPU_hours": 0.077, "longest_run": "Our DFT code, revPBE relaxation (8 atoms, 432 k-points, 6 steps): 24 s on 4 vCPUs (Intel Xeon)"}, {"method": "RPBE", "program": "our DFT code", "values": {"volume": 14.27, "a": 3.086, "c": 13.845}, "magnetic_order": "none", "vCPU_hours": 0.059, "longest_run": "Our DFT code, RPBE relaxation (8 atoms, 432 k-points, 6 steps): 17 s on 4 vCPUs (Intel Xeon)"}], "GGAs with dispersion forces": [{"method": "BEEF-vdW", "program": "VASP 6.6.1", "values": {"volume": 13.93, "a": 3.063, "c": 13.72}, "magnetic_order": "none"}, {"method": "optB86b-vdW", "program": "VASP 6.6.1", "values": {"volume": 13.8, "a": 3.054, "c": 13.67}, "magnetic_order": "none"}, {"method": "optB88-vdW", "program": "VASP 6.6.1", "values": {"volume": 13.94, "a": 3.068, "c": 13.678}, "magnetic_order": "none"}, {"method": "PBE+D3", "program": "our DFT code", "values": {"volume": 13.48, "a": 3.03, "c": 13.564}, "magnetic_order": "none", "vCPU_hours": 0.072, "longest_run": "Our DFT code, PBE+D3 relaxation (8 atoms, 432 k-points, 6 steps): 23 s on 4 vCPUs (Intel Xeon)"}, {"method": "rev-vdW-DF2", "program": "VASP 6.6.1", "values": {"volume": 13.81, "a": 3.056, "c": 13.663}, "magnetic_order": "none"}, {"method": "revPBE+D3", "program": "our DFT code", "values": {"volume": 13.22, "a": 3.01, "c": 13.479}, "magnetic_order": "none", "vCPU_hours": 0.059, "longest_run": "Our DFT code, revPBE+D3 relaxation (8 atoms, 432 k-points, 6 steps): 23 s on 4 vCPUs (Intel Xeon)"}, {"method": "rVV10", "program": "VASP 6.6.1", "values": {"volume": 14.05, "a": 3.075, "c": 13.725}, "magnetic_order": "none"}, {"method": "vdW-DF-cx", "program": "VASP 6.6.1", "values": {"volume": 13.71, "a": 3.045, "c": 13.657}, "magnetic_order": "none"}, {"method": "vdW-DF2", "program": "VASP 6.6.1", "values": {"volume": 14.53, "a": 3.118, "c": 13.81}, "magnetic_order": "none"}, {"method": "vdW-DF3-opt2", "program": "VASP 6.6.1", "values": {"volume": 13.76, "a": 3.052, "c": 13.645}, "magnetic_order": "none"}], "meta-GGAs": [{"method": "LAK", "program": "VASP 6.6.1", "values": {"volume": 14.06, "a": 3.07, "c": 13.776}, "magnetic_order": "none"}, {"method": "MS2", "program": "VASP 6.6.1", "values": {"volume": 13.79, "a": 3.054, "c": 13.657}, "magnetic_order": "none"}, {"method": "OFR2", "program": "VASP 6.6.1", "values": {"volume": 13.72, "a": 3.048, "c": 13.642}, "magnetic_order": "none"}, {"method": "revTPSS", "program": "VASP 6.6.1", "values": {"volume": 13.74, "a": 3.048, "c": 13.659}, "magnetic_order": "none"}, {"method": "r²SCAN", "program": "our DFT code", "values": {"volume": 13.86, "a": 3.055, "c": 13.717}, "magnetic_order": "none", "vCPU_hours": 0.13, "longest_run": "Our DFT code, r²SCAN relaxation (8 atoms, 432 k-points, 5 steps): 37 s on 4 vCPUs (Intel Xeon)"}, {"method": "r²SCAN", "program": "VASP 6.6.1", "values": {"volume": 13.85, "a": 3.055, "c": 13.707}, "magnetic_order": "none"}, {"method": "r²SCAN+D3", "program": "our DFT code", "values": {"volume": 13.63, "a": 3.039, "c": 13.636}, "magnetic_order": "none", "vCPU_hours": 0.1, "longest_run": "Our DFT code, r²SCAN+D3 relaxation (8 atoms, 432 k-points, 6 steps): 33 s on 4 vCPUs (Intel Xeon)"}, {"method": "r²SCAN+D4", "program": "our DFT code", "values": {"volume": 13.76, "a": 3.048, "c": 13.68}, "magnetic_order": "none", "vCPU_hours": 0.1, "longest_run": "Our DFT code, r²SCAN+D4 relaxation (8 atoms, 432 k-points, 6 steps): 24 s on 4 vCPUs (Intel Xeon)"}, {"method": "r²SCAN+rVV10", "program": "our DFT code", "values": {"volume": 13.78, "a": 3.05, "c": 13.691}, "magnetic_order": "none", "vCPU_hours": 0.12, "longest_run": "Our DFT code, r²SCAN+rVV10 single point (8 atoms, 128 k-points, spin-polarised): 16 s on 4 vCPUs (Intel Xeon)"}, {"method": "r²SCAN-L", "program": "VASP 6.6.1", "values": {"volume": 13.79, "a": 3.054, "c": 13.658}, "magnetic_order": "none"}, {"method": "SCAN", "program": "VASP 6.6.1", "values": {"volume": 13.78, "a": 3.053, "c": 13.663}, "magnetic_order": "none"}], "hybrid functionals": [{"method": "B3LYP", "program": "our DFT code", "values": {"volume": 14.04, "a": 3.075, "c": 13.719}, "magnetic_order": "ferromagnetic, too faint to trust", "vCPU_hours": 1.5, "longest_run": "Our DFT code, B3LYP relaxation (8 atoms, 128 k-points, spin-polarised, 5 steps): 1.7 min on 16 vCPUs (AMD EPYC)"}, {"method": "HSE06", "program": "our DFT code", "values": {"volume": 13.71, "a": 3.044, "c": 13.669}, "magnetic_order": "none", "vCPU_hours": 1.1, "longest_run": "Our DFT code, HSE06 single point (8 atoms, 128 k-points, spin-polarised): 84 s on 16 vCPUs (AMD EPYC)"}, {"method": "HSE06+D3", "program": "our DFT code", "values": {"volume": 13.1, "a": 3, "c": 13.439}, "magnetic_order": "none", "vCPU_hours": 1.2, "longest_run": "Our DFT code, HSE06+D3 relaxation (8 atoms, 128 k-points, 6 steps): 83 s on 16 vCPUs (AMD EPYC)"}, {"method": "HSEsol", "program": "our DFT code", "values": {"volume": 13.47, "a": 3.025, "c": 13.597}, "magnetic_order": "none", "vCPU_hours": 0.84, "longest_run": "Our DFT code, HSEsol relaxation (8 atoms, 128 k-points, 5 steps): 64 s on 16 vCPUs (AMD EPYC)"}, {"method": "PBE0", "program": "our DFT code", "values": {"volume": 13.69, "a": 3.042, "c": 13.664}, "magnetic_order": "ferromagnetic, too faint to trust", "vCPU_hours": 2.1, "longest_run": "Our DFT code, PBE0 relaxation (8 atoms, 128 k-points, spin-polarised, 5 steps): 2.3 min on 16 vCPUs (AMD EPYC)"}, {"method": "r²SCAN0", "program": "our DFT code", "values": {"volume": 13.62, "a": 3.039, "c": 13.629}, "magnetic_order": "ferromagnetic, too faint to trust", "vCPU_hours": 1.7, "longest_run": "Our DFT code, r²SCAN0 relaxation (8 atoms, 128 k-points, spin-polarised, 4 steps): 2.1 min on 16 vCPUs (AMD EPYC)"}, {"method": "r²SCANh", "program": "our DFT code", "values": {"volume": 13.77, "a": 3.048, "c": 13.683}, "magnetic_order": "ferromagnetic, too faint to trust", "vCPU_hours": 1.9, "longest_run": "Our DFT code, r²SCANh relaxation (8 atoms, 128 k-points, spin-polarised, 4 steps): 2.5 min on 16 vCPUs (AMD EPYC)"}]}}